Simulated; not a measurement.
{"formula": "SrLa3Fe4O12", "space_group": "Pm", "property": "Bader charges", "method": {"name": "r²SCAN+U (U = 2.5 eV on Fe), with Bader's analysis of the density", "program": "our DFT code", "known_error": "In our tests on over 100 crystals, our DFT code's and VASP's mean charges of an element differed by 0.01 e in the median, and by about 0.3 e at most, in perchlorates, where our DFT code's match a calculation with all the electrons."}, "notes": ["A Bader charge is not an oxidation state: in a salt it's usually smaller, and in an alloy it also counts how the atoms share the space.", "Our own script averages the atoms' charges, and gives any maximum of the density on a bond between two like atoms of a non-metal or metalloid to those atoms.", "Electrons between the atoms, as in an electride, count as an atom's unless the density has a maximum there.", "The remaining notes are on the crystal's structure and ground state.", "r²SCAN+U can choose the wrong magnetic order, or give one to a crystal that really has none."], "caution": "The crystal's structure or ground state is in some doubt; see the notes after the results.", "values": {"mean_charges_e": {"Sr": 1.62, "La": 2.16, "Fe": 1.91, "O": -1.31}, "mean_basin_volumes_Å3": {"Sr": 15.5, "La": 17.4, "Fe": 7.1, "O": 12.0}}, "structure": {"cell": {"a": 5.54, "b": 7.851, "c": 5.522, "beta": 90.61}, "sites": [["Sr", "1a", -0.0003, 0, -0.0036], ["La", "1a", 0.4881, 0, 0.5014], ["La", "1b", 0.4932, 0.5, 0.4573], ["La", "1b", 0.987, 0.5, 0.9556], ["Fe", "2c", 0.4922, 0.2476, 0.9789], ["Fe", "2c", 0.9935, 0.248, 0.4768], ["O", "1a", 0.5502, 0, 0.9585], ["O", "1a", 0.9228, 0, 0.4787], ["O", "1b", 0.058, 0.5, 0.4777], ["O", "1b", 0.4232, 0.5, 0.9953], ["O", "2c", 0.2232, 0.2242, 0.7488], ["O", "2c", 0.2744, 0.2158, 0.26], ["O", "2c", 0.7206, 0.2925, 0.7051], ["O", "2c", 0.7661, 0.2863, 0.2047]], "relaxed_in": "r²SCAN+U (U = 2.5 eV on Fe)", "starting_structure": "a guess, made by putting other elements into another crystal's structure, and relaxing or resizing it with learned potentials"}, "ground_state": {"method": "r²SCAN+U", "program": "our DFT code", "energy_above_hull_meV_per_atom": 11, "magnetic_order": "antiferromagnetic"}, "notes_on_the_results": {"notes": ["The remaining notes are on the crystal's structure and ground state.", "The ground state's Fermi level lies about 0.4 eV below a gap of about 1.5 eV, with 2 holes between them for every 40 atoms. A functional without exact exchange, or a high symmetry, can spread out a carrier that the real crystal traps.", "The crystal comes out as a metal with its U, which suits insulators: a U favours moments, and an order of charges or orbitals that would open a gap can be missed."]}, "run_times": {"this_property": ["Our DFT code, r²SCAN+U single point with Bader charges (40 atoms, 200 k-points, spin-polarised): 3.5 min on 16 vCPUs (Intel Xeon)."]}}